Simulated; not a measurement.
{"formula": "Tc", "space_group": "P6_3/mmc", "property": "sound speeds, the Debye temperature, and rough estimates of the thermal conductivity", "method": {"name": "Christoffel's equation for sound, starting from the crystal as relaxed in r²SCAN", "program": "dft", "run_in": "r²SCAN", "by_quantity": ["Debye temperature, longitudinal speed of sound, transverse speed of sound: r²SCAN, from the elastic constants"], "in_general": "The elastic constants, from strained cells in the ground state's own method, give the speeds and the Debye temperature. Cahill's model gives the conductivity of a glass, and Slack's formula a rough one for the crystal, with no scattering calculated and the anharmonicity guessed from Poisson's ratio. In our test on 51 measured crystals, with r²SCAN's elastic constants, Slack's was typically off by a factor of 2.6, either way. The ground state's own program gives the stresses. Our own scripts fit the elastic constants to them, and apply the published formulas."}, "values": {"longitudinal_sound_speed_of_a_polycrystal_in_km/s": 6.57, "shear_sound_speed_of_a_polycrystal_in_km/s": 3.39, "Debye_mean_of_the_sound_speeds_in_km/s": 3.78, "highest_sound_speed_in_any_direction_in_km/s": 7.08, "lowest_sound_speed_in_any_direction_in_km/s": 3.14, "acoustic_impedance_of_a_polycrystal_in_MRayl": 75.2, "Debye_temperature_from_the_elastic_constants_in_K": 464, "least_lattice_thermal_conductivity_at_300_K_by_Cahill's_model_in_W/(m_K)": 1.07, "lattice_thermal_conductivity_at_300_K_by_Slack's_formula_in_W/(m_K)": null}, "structure": {"cell": {"a": 2.736, "c": 4.38}, "sites": [["Tc", "2c", "1/3", "2/3", 0.25]], "relaxed_in": "r²SCAN", "starting_structure": "a measured one from the Crystallography Open Database"}, "notes_on_the_results": {"notes": ["Sound, from the elastic constants by the DFT code's r²SCAN: in a polycrystal 6.57 km/s lengthwise and 3.39 in shear, from a bulk modulus of 319 GPa, a shear modulus of 131 GPa and a density of 11.45 g/cm³. Its acoustic impedance is 75.2 MRayl.", "The three waves' speeds in km/s are 6.66, 3.32 and 3.14 along a; 7.08, 3.14 and 3.14 along c. Over all directions they range from 3.14 to 7.08.", "Debye temperature: 464 K, from a mean speed of 3.78 km/s, which is over the single crystal's directions and weights the slowest waves most.", "Cahill's model gives 1.07 W/(m K) at 300 K for the conductivity that its lattice would have as a glass, which is roughly the least that it could have.", "In r²SCAN it is a metal, whose electrons carry and scatter heat, so Slack's estimate is left out."]}, "run_times": {"this_calculation": ["r²SCAN relaxation in a fixed cell for the elastic constants, 4 runs (2 atoms, 17,100 k-points): from 4 s (1 step) to 2.0 min (10 steps) on 16 vCPUs, summing to 3.5 min."]}}